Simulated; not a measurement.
{"formula": "Pd3Pt6Ag", "space_group": "P-3m1", "property": "magnetic ground state among collinear orders", "method": {"name": "r²SCAN", "program": "dft", "known_error": "On metals with no moment on V to Ni or in an f shell in our tests, it told rightly whether a magnet has a net moment or is an antiferromagnet in 4 of 7, gave moments to 7 of 18 that have no magnetic order, and made weak magnets' moments several times too large. Its competing phases and elements may have used any of our builds. Put on one zero, their energies agreed within 0.13 meV per atom in nine of ten, but about one magnetic run in fifty ended in another state."}, "notes": ["The moments are spins alone, and a site's is that within a sphere whose radius is about 0.4 of its atom's shortest bond.", "A label such as Pd1 counts that element's sites, in the structure's order.", "The values with spin–orbit coupling rest on a further run, with no atom moved and the spins started along c. All the others leave it out."], "caution": "Some of these results are doubtful; see the notes after them.", "structure": {"cell": {"a": 2.767, "c": 23.122}, "sites": [["Pd", "1a", 0, 0, 0], ["Pd", "2c", 0, 0, 0.2962], ["Pt", "2d", "1/3", "2/3", 0.098], ["Pt", "2d", "1/3", "2/3", 0.3962], ["Pt", "2d", "1/3", "2/3", 0.8021], ["Ag", "1b", 0, 0, 0.5]], "relaxed_in": "r²SCAN", "starting_structure": "a calculated one from the Alexandria database"}, "values": {"magnetic_order": "ferromagnetic", "kind_of_order_is_decided_in_this_method": false, "net_moment_μB_per_formula_unit": 2.03, "magnetisation_T": 0.15, "site_moments_μB": {"Pd1": 0.28, "Pd2": 0.3, "Pt1": 0.25, "Pt2": 0.1, "Pt3": 0.26}, "spin_polarisation_at_fermi_level_percent": -27, "with_spin_orbit": {"net_spin_moment_μB_per_formula_unit": 0.0}, "without_it_on_the_same_k_points": {"net_spin_moment_μB_per_formula_unit": 0.78}, "list_of_orders": [{"order": "parallel spins", "energy_meV_per_magnetic_atom": 0}, {"order": "spins opposed in all of the Pd2–Pd2 pairs at 9.44 Å", "energy_meV_per_magnetic_atom": 0.2}, {"order": "no moments", "energy_meV_per_magnetic_atom": 1.4}]}, "ground_state": {"method": "r²SCAN", "program": "dft", "energy_above_hull_meV_per_atom": 17}, "notes_on_the_results": {"notes": ["By their coarse meshes of k-points, the list's energies can be several meV off.", "The polarisation is averaged over about 0.1 eV, and is negative since it favours the minority spin.", "The magnetic order is undecided, since the lowest states are too close to rank with confidence. One of them has opposed spins and no net moment, and the values are for another. DFT often gives a metal weak moments that the real one lacks, so this one's may not be real.", "This is the lowest state found from 13 collinear starts. The list's distances and energies, per magnetic atom, are from rougher runs with fewer k-points, on the structure relaxed from parallel spins. With the two compared states relaxed and with the full k-points, the best other state lies 0.2 meV per magnetic atom higher. The atoms that count as magnetic here are all of the Pd and 2/3 of the Pt.", "Its states at the Fermi level have no value with spin–orbit coupling, since the ground state and the further runs with it and without it don't all have the same net moment, which may or may not be the coupling's doing.", "The moments vanish in a run with spin–orbit coupling, so the magnetic order that is given may exist only without it."]}}